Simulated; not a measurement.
{"property": "formation energy and charge levels of a defect in a 2D semiconductor or insulator", "host": "monolayer SnS₂ (1T)", "formula": "SnS2", "defect": "Se on a site of S beside a vacancy on a site of S across the layer", "symbol": "Se_S–v_S(across)", "series": ["Atoms on a site of S, beside a vacancy on a site of S across the layer, in monolayer SnS₂, with what is put in changing", "Monolayers with Se on the site of an anion beside a vacancy on the site of an anion across the layer, with the host changing"], "method": "Plane-wave PAW DFT in our DFT code, on a free-standing monolayer that repeats only in its plane, with no symmetry and no vibrations. r²SCAN+rVV10 made 68 rough relaxations in a cell of 36 sites at one k-point, from different sites, remade bonds, random moves and net spins, and from the lowest neutral shapes among 120 relaxations in a learned potential. The search had no starts from the learned potential PET-MAD. In 3,051 other cases its starts gave a neutral form over 0.1 eV (4% of a typical gap) below the other first starts' in 1.0%, and such a form of another defect in 2.4%. That test covered only neutral states. r²SCAN+rVV10 relaxed the lowest few at each charge in the main cell of 108 sites at Γ, and HSE06, which has no dispersion here, relaxed the lowest few of those, and each charge's shape at the next. r²SCAN+rVV10 also tried HSE06's lowest. rev-vdW-DF2 relaxed only r²SCAN+rVV10's lowest, or failing that HSE06's. Each of these three functionals has its own lattice, which is held. Forces were brought under 0.025 eV/Å. The charges from −2 to +2 were tried. The screened hybrid is a single point on HSE06's structure. It is r²SCAN with a share of exact exchange that follows the sheet's calculated screening, from 13% at short range to 100% at long range. Spin–orbit coupling is only in the values that name it, which are single points with any moment along the normal. Each listed charge's lowest state in the main cell was tested by our DFT code's search for lower electronic states. A charged cell is corrected to a lone defect by our own form of the dielectric-slab correction (after Komsa and others, Phys. Rev. X 4, 031044), with r²SCAN+rVV10's static polarisabilities and the far atoms' potentials.", "lab_check_and_known_error": "This kind missed its lab check for levels, sites and ionisation energies, and passed it for the type of doping. The levels were measured by tunnelling in Mo and W dichalcogenides on substrates, while these sheets are free, and are themselves uncertain by 0.1 to 0.35 eV. With spin–orbit shifts added, HSE06's one-electron levels missed 21 measured depths by 0.30 eV on average (14% of the gap, against a mark of 10%), mostly by being shallower, and ordered 87% of clearly different pairs rightly. Its charge transition levels missed 12 by 0.29 eV (15%), the screened hybrid's by 0.27 (14%), and both ordered only 55% rightly. HSE06 had the measured type of doping in 24 of 26 cases, and the site, shape or spin in 10 of 14, some of them measured on thicker crystals, and two hosts' ionisation energies missed by 3% on average. Before doubtful measurements were set aside those were 25 of 29, 10 of 15 and, for three hosts, 6%. No formation energy was checked against a measurement. In r²SCAN+rVV10, and mostly in Mo and W dichalcogenides, a cell about twice as large moved formation energies and levels by 0.02 eV on average (under 1% of the mean energy or gap), though a shallow carrier's can move by 0.2. In that functional VASP repeated 49 formation energies to 0.02 eV on average (0.7% of their mean size), and 99 levels to under 0.01 eV (0.3% of the gap). In 59 cases from across this kind, a search with three times the starts found an HSE06 state that was over 0.1 eV lower (4% of a typical gap) at 10 of 195 charges, by up to 0.85 eV, though at none in a Mo or W dichalcogenide.", "definitions": "A defect counts as named while its guests stay near their sites and no other atom leaves its own by most of a bond. Other defects of the same atoms, such as swaps, weren't searched in full. Charge transition levels are thermodynamic, between the lowest shapes and spins found at each charge, and include the weakly screened energy of charging a sheet in vacuum. Of the band gaps, only the screened hybrid's and G₀W₀'s have that energy too, so a level just beyond another method's edge (a negative depth) can be inside a free sheet's gap. The screened hybrid's depths can be a few tenths of an eV too large, as its gap is mostly wider than G₀W₀'s and lacks spin–orbit coupling. A substrate or a dielectric would narrow the gap, and make donors and acceptors shallower. A carrier spreads over the cell if its mean weight on the outer half of the atoms is over 60% of that on all. A charge that is only such a carrier isn't counted, and a method that doesn't hold a charge has no value for its levels. A defect that is positive at mid-gap acts as a donor, and one that is negative as an acceptor, while a neutral one may still be a deep trap. There two charges are given where a level lies within 0.1 eV, and a neutral defect's spread carrier counts as given up. The screening length is 2π times the in-plane polarisability. One-electron levels are Kohn–Sham eigenvalues above that method's valence band, aligned by the far atoms with no charge correction. They're among the ten bands on either side of the last filled one, less those that spread over the cell. Without spin or spin–orbit coupling each holds two electrons. HSE06's solid reservoirs have r²SCAN+rVV10's cells, which are scaled to its own minimum unless they hold layers, chains or molecules. In a limit that is rich in one of the host's elements, the monolayer sets the other's, and no further compound is considered. A method in which the monolayer is unstable against its elements has no such limits. Heights count from the bent sheet, and nearest atoms are in Å from the defect's middle, with z along the normal. Moments are Hirshfeld's. A small v is a vacancy.", "notes": ["In the screened hybrid the charge -2 is stable over less than 0.15 eV, which is within the method's error."], "host_values": {"lattice_constants_Å": {"HSE06": [3.66], "r²SCAN+rVV10": [3.655], "rev-vdW-DF2": [3.683]}, "bonds_in_HSE06_Å": {"Sn–S": [2.56]}, "band_gap_eV": {"HSE06": 2.52, "screened hybrid": 3.58, "r²SCAN+rVV10": 1.95, "rev-vdW-DF2": 1.48, "r²SCAN+rVV10 with spin–orbit coupling": 1.96, "G₀W₀ from r²SCAN, on HSE06's structure": 3.38}, "valence_band_from_the_vacuum_eV": {"HSE06": -7.44, "screened hybrid": -8.03, "r²SCAN+rVV10": -7.11, "rev-vdW-DF2": -6.95, "r²SCAN+rVV10 with spin–orbit coupling": -7.11}, "static_screening_length_in_r²SCAN+rVV10_Å": 46.2, "carriers_trapped_by_the_perfect_sheet": {"about": "In the same cells and methods, the sheet with no defect was searched for a pair of holes or of electrons that traps itself, from joined atoms and broken bonds, and in HSE06 for a single carrier, from a few distortions. A positive depth means that they are lower trapped than in the band, and a negative one that the state is metastable. No barrier to trapping was calculated, and none of this was checked against a measurement.", "states": [{"carriers": "two holes", "structure_in_HSE06": "Of the host's atoms, these have drawn together: S–S from 3.66 to 2.11 Å. Of the host's atoms, these have drawn apart: S–Sn from 2.56 to 3.73 Å and S–Sn from 2.56 to 3.74 Å. The sheet bends by 0.2 Å across the cell.", "transition": "(+2/0)", "above_the_valence_band_eV": {"HSE06": 0.08, "screened hybrid": 0.51, "r²SCAN+rVV10": -0.37}}]}, "formation_energy_eV_per_formula_unit": {"HSE06": -1.36, "r²SCAN+rVV10": -1.38, "rev-vdW-DF2": -1.11}}, "formation_energy_when_neutral_eV": {"from solid Se (P3_121) and α-S": {"HSE06": 1.94, "r²SCAN+rVV10": 2.21, "rev-vdW-DF2": 1.71}, "on the two limits": "They are lower bounds, since a guest's own compounds with the host's elements may form first, which can raise them by several eV.", "Sn-rich, with Se from solid Se (P3_121)": {"HSE06": 0.58, "r²SCAN+rVV10": 0.83, "rev-vdW-DF2": 0.6}, "S-rich, with Se from solid Se (P3_121)": {"HSE06": 1.94, "r²SCAN+rVV10": 2.21, "rev-vdW-DF2": 1.71}}, "energy_to_part_it_into_its_two_neutral_defects_eV": {"HSE06": 0.05, "r²SCAN+rVV10": 0.05, "rev-vdW-DF2": 0.04}, "charge_with_the_Fermi_level_at_mid_gap": {"HSE06": "+1 or 0", "screened hybrid": "+1 or 0", "r²SCAN+rVV10": "+1 or 0", "rev-vdW-DF2": "+1 or 0"}, "charges_stable_within_the_gap": {"HSE06": [2, 1, 0], "screened hybrid": [2, 1, 0, -1, -2]}, "charge_transition_levels": [{"transition": "(+2/+1)", "from_the_vacuum_eV": {"HSE06": -6.41, "screened hybrid": -6.52, "r²SCAN+rVV10": -6.53, "rev-vdW-DF2": -6.63, "r²SCAN+rVV10 with spin–orbit coupling": -6.52}, "above_the_valence_band_eV": {"HSE06": 1.03, "screened hybrid": 1.51, "r²SCAN+rVV10": 0.58, "rev-vdW-DF2": 0.31, "r²SCAN+rVV10 with spin–orbit coupling": 0.59}, "below_the_conduction_band_eV": {"HSE06": 1.49, "screened hybrid": 2.08, "r²SCAN+rVV10": 1.37, "rev-vdW-DF2": 1.17, "r²SCAN+rVV10 with spin–orbit coupling": 1.37}}, {"transition": "(+1/0)", "from_the_vacuum_eV": {"HSE06": -6.11, "screened hybrid": -6.15, "r²SCAN+rVV10": -6.11, "rev-vdW-DF2": -6.29, "r²SCAN+rVV10 with spin–orbit coupling": -6.1}, "above_the_valence_band_eV": {"HSE06": 1.33, "screened hybrid": 1.88, "r²SCAN+rVV10": 1.01, "rev-vdW-DF2": 0.66, "r²SCAN+rVV10 with spin–orbit coupling": 1.01}, "below_the_conduction_band_eV": {"HSE06": 1.19, "screened hybrid": 1.71, "r²SCAN+rVV10": 0.95, "rev-vdW-DF2": 0.82, "r²SCAN+rVV10 with spin–orbit coupling": 0.95}}, {"transition": "(0/-1)", "from_the_vacuum_eV": {"HSE06": -4.84, "screened hybrid": -4.92, "r²SCAN+rVV10": -4.95, "r²SCAN+rVV10 with spin–orbit coupling": -4.94}, "above_the_valence_band_eV": {"HSE06": 2.61, "screened hybrid": 3.11, "r²SCAN+rVV10": 2.17, "r²SCAN+rVV10 with spin–orbit coupling": 2.17}, "below_the_conduction_band_eV": {"HSE06": -0.08, "screened hybrid": 0.48, "r²SCAN+rVV10": -0.21, "r²SCAN+rVV10 with spin–orbit coupling": -0.21}}, {"transition": "(-1/-2)", "from_the_vacuum_eV": {"HSE06": -4.46, "screened hybrid": -4.46, "r²SCAN+rVV10": -4.45, "r²SCAN+rVV10 with spin–orbit coupling": -4.44}, "above_the_valence_band_eV": {"HSE06": 2.98, "screened hybrid": 3.57, "r²SCAN+rVV10": 2.67, "r²SCAN+rVV10 with spin–orbit coupling": 2.67}, "below_the_conduction_band_eV": {"HSE06": -0.46, "screened hybrid": 0.02, "r²SCAN+rVV10": -0.71, "r²SCAN+rVV10 with spin–orbit coupling": -0.71}}], "agreement_of_the_methods": "HSE06, r²SCAN+rVV10 and rev-vdW-DF2 agree on the sign of the formation energy from the elements, and span 0.50 eV, or 23% of the largest. HSE06, screened hybrid, r²SCAN+rVV10 and rev-vdW-DF2 agree on its charge at mid-gap, though a level lies close to there. From the vacuum, the 4 functionals' (+2/+1) levels span 0.22 eV, or 9% of HSE06's gap. From the vacuum, the 4 functionals' (+1/0) levels span 0.18 eV, or 7% of HSE06's gap. From the vacuum, the 3 functionals' (0/-1) levels span 0.11 eV, or 4% of HSE06's gap. From the vacuum, the 3 functionals' (-1/-2) levels span 0.01 eV, or 0% of HSE06's gap.", "states": [{"charge": 2, "method": "HSE06", "net_spin_μB": 0, "structure": "One Se lies 0.15 Å outwards from a site of S, with 3 Sn at 2.64 (×2) and 2.75 Å. A site of S is empty, and around it Sn–Sn is 4.11 (×2) and 4.14 Å, against 3.66 Å in the perfect sheet. The two sites are 3.59 Å apart. The sheet bends by 0.2 Å across the cell.", "Bader_charges_e": ["Se -0.64"], "one_electron_levels_in_the_gap_eV": {"HSE06": ["2.31: empty, 60% on S, 35% on Sn, 6% on Se"], "r²SCAN+rVV10 with spin–orbit coupling": ["1.71 (×2): empty"]}, "charge_correction_eV": 2.42, "nearest_atoms": ["Se -0.90 0.52 1.76", "Sn -1.16 -1.72 0.39", "Sn 0.91 1.86 0.39", "Sn -2.81 1.62 0.13", "Sn 2.95 -1.71 0.33", "S -2.66 -0.55 -1.25", "S -0.86 2.58 -1.25", "S 2.64 2.60 -1.29", "S -0.93 -3.58 -1.28", "S 2.72 -3.59 -1.31", "S 4.47 -0.56 -1.31", "S 0.92 -2.59 1.53", "S 2.71 0.50 1.53", "S -4.63 0.53 1.53", "S -2.78 3.74 1.53", "S 0.91 3.89 1.69", "S -2.91 -2.74 1.69"]}, {"charge": 1, "method": "HSE06", "net_spin_μB": 1, "structure": "One Se lies 0.20 Å outwards from a site of S, with 3 Sn at 2.59, 2.71 and 2.81 Å. A site of S is empty, and around it Sn–Sn is 3.92, 3.94 and 4.14 Å, against 3.66 Å in the perfect sheet. The two sites are 3.59 Å apart. The sheet bends by 0.2 Å across the cell.", "largest_moments_μB": ["Sn 0.32", "Se 0.18", "S 0.14", "S 0.12", "S 0.12"], "Bader_charges_e": ["Se -0.64"], "one_electron_levels_in_the_gap_eV": {"HSE06": ["1.23: up, filled, 47% on S, 37% on Sn, 17% on Se", "2.25: down, empty, 52% on S, 37% on Sn, 11% on Se"], "r²SCAN+rVV10 with spin–orbit coupling": ["1.07: filled", "1.69: empty"]}, "charge_correction_eV": 0.61, "nearest_atoms": ["Se -0.94 0.53 1.75", "Sn 0.90 1.83 0.48", "Sn -0.93 -1.61 -0.07", "Sn -2.77 1.60 0.07", "Sn 2.96 -1.76 0.42", "S -0.80 2.60 -1.25", "S 2.65 2.56 -1.19", "S 4.47 -0.58 -1.22", "S 2.80 -3.61 -1.31", "S -2.78 -0.44 -1.48", "S 2.72 0.47 1.62", "S -2.70 -2.64 1.38", "S -4.60 0.51 1.46", "S 0.96 -2.69 1.53", "S -2.76 3.73 1.51", "S -0.85 -3.77 -1.51", "S 0.94 3.91 1.73"]}, {"charge": 0, "method": "HSE06", "net_spin_μB": 0, "structure": "One Se lies 0.24 Å outwards and 0.11 Å sideways from a site of S, with 3 Sn at 2.67 (×2) and 2.72 Å. A site of S is empty, and around it Sn–Sn is 3.79 (×2) and 4.20 Å, against 3.66 Å in the perfect sheet. The two sites are 3.59 Å apart. The sheet bends by 0.3 Å across the cell.", "Bader_charges_e": ["Se -0.69"], "one_electron_levels_in_the_gap_eV": {"HSE06": ["0.97: filled, 66% on S, 34% on Sn"], "r²SCAN+rVV10 with spin–orbit coupling": ["0.10 (×2): filled", "0.92 (×2): filled"]}, "nearest_atoms": ["Se -0.87 0.50 1.90", "Sn 2.53 -1.46 -0.49", "Sn -2.76 1.60 0.29", "Sn 1.00 1.85 0.54", "Sn -1.10 -1.79 0.54", "S -0.83 2.55 -1.09", "S -2.62 -0.55 -1.10", "S -1.02 -3.59 -1.28", "S 2.59 2.68 -1.28", "S -2.78 3.76 1.65", "S -4.65 0.53 1.64", "S 0.86 -2.76 1.57", "S 2.82 0.63 1.58", "S 2.61 -3.89 -1.64", "S 4.68 -0.32 -1.64", "S -2.97 -2.77 1.75", "S 0.91 3.96 1.76"], "next_states_found": [{"higher_by_eV": {"HSE06": 0.01}, "net_spin_μB": 0, "structure": "One Se lies 0.26 Å outwards and 0.10 Å sideways from a site of S, with 3 Sn at 2.54, 2.66 and 3.05 Å. A site of S is empty, and around it Sn–Sn is 3.80 (×2) and 4.14 Å, against 3.66 Å in the perfect sheet. The two sites are 3.59 Å apart. The sheet bends by 0.3 Å across the cell."}]}, {"charge": -1, "method": "HSE06", "net_spin_μB": 1, "structure": "One Se lies 0.30 Å outwards from a site of S, with 3 Sn at 2.61, 2.69 and 2.83 Å. A site of S is empty, and around it Sn–Sn is 3.43, 3.81 and 4.00 Å, against 3.66 Å in the perfect sheet. The two sites are 3.59 Å apart. The sheet bends by 0.3 Å across the cell.", "largest_moments_μB": ["Sn 0.28", "Se 0.15", "S 0.13", "S 0.13", "S 0.09"], "Bader_charges_e": ["Se -0.69"], "one_electron_levels_in_the_gap_eV": {"HSE06": ["0.16: up, filled, 91% on S, 8% on Sn", "1.02: up, filled, 66% on S, 32% on Sn", "1.73: up, filled, 51% on S, 37% on Sn, 13% on Se", "0.17: down, filled, 88% on S, 8% on Sn, 5% on Se", "0.23: down, filled, 82% on S, 11% on Se, 8% on Sn", "1.13: down, filled, 66% on S, 33% on Sn"], "r²SCAN+rVV10 with spin–orbit coupling": ["0.09: filled", "0.16 (×2): filled", "0.20: filled", "0.95: filled", "1.04: filled", "1.58: filled"]}, "charge_correction_eV": 0.57, "nearest_atoms": ["Se -0.92 0.51 1.91", "Sn 2.61 -1.41 -0.30", "Sn -2.70 1.60 0.21", "Sn -1.07 -1.75 0.61", "Sn 1.06 1.61 0.21", "S -2.60 -0.59 -1.12", "S -0.97 2.63 -1.31", "S -0.96 -3.57 -1.21", "S -4.61 0.53 1.61", "S -2.74 3.76 1.58", "S 2.80 2.70 -1.44", "S 0.96 3.78 1.52", "S 0.89 -2.75 1.66", "S 2.66 -3.88 -1.56", "S 4.74 -0.36 -1.61", "S 2.97 0.66 1.60", "S -2.96 -2.79 1.77"]}, {"charge": -2, "method": "HSE06", "net_spin_μB": 0, "structure": "One Se lies 0.34 Å outwards and 0.07 Å sideways from a site of S, with 3 Sn at 2.57, 2.66 and 3.03 Å. A site of S is empty, and around it Sn–Sn is 3.28, 3.84 and 3.89 Å, against 3.66 Å in the perfect sheet. The two sites are 3.59 Å apart. The sheet bends by 0.3 Å across the cell.", "Bader_charges_e": ["Se -0.71"], "one_electron_levels_in_the_gap_eV": {"HSE06": ["0.12 (×2): filled, 88% on S, 8% on Sn", "0.26: filled, 84% on S, 8% on Se, 8% on Sn", "0.37: filled, 81% on S, 12% on Se, 8% on Sn", "1.11: filled, 64% on S, 31% on Sn, 5% on Se", "1.66: filled, 56% on S, 36% on Sn, 8% on Se"], "r²SCAN+rVV10 with spin–orbit coupling": ["0.12 (×2): filled", "0.25 (×2): filled", "0.35 (×2): filled", "1.04 (×2): filled", "1.58 (×2): filled"]}, "charge_correction_eV": 2.35, "nearest_atoms": ["Se -0.95 0.53 1.87", "Sn 2.68 -1.42 -0.21", "Sn 1.06 1.43 -0.22", "Sn -1.05 -1.73 0.64", "Sn -2.67 1.59 0.14", "S -2.60 -0.63 -1.15", "S -0.92 -3.57 -1.18", "S 0.98 3.63 1.26", "S -4.59 0.53 1.57", "S -2.71 3.76 1.51", "S -1.16 2.71 -1.53", "S 0.90 -2.77 1.70", "S 3.01 0.67 1.48", "S 2.69 -3.97 -1.54", "S 4.80 -0.41 -1.64", "S 2.98 2.75 -1.65", "S -2.94 -2.80 1.77"], "next_states_found": [{"higher_by_eV": {"HSE06": 0.35}, "net_spin_μB": 2, "structure": "One Se lies 0.36 Å outwards and 0.10 Å sideways from a site of S, with 3 Sn at 2.67 and 2.75 (×2) Å. A site of S is empty, and around it Sn–Sn is 3.47 (×2) and 3.75 Å, against 3.66 Å in the perfect sheet. The two sites are 3.59 Å apart. The sheet bends by 0.2 Å across the cell."}]}], "lowest_neutral_shapes_of_the_search": [{"method": "r²SCAN+rVV10, roughly, in the small cell", "above_the_lowest_eV": 0.0, "net_spin_μB": 0, "structure": "One Se lies 0.22 Å outwards from a site of S, with 3 Sn at 2.67 (×2) and 2.75 Å. A site of S is empty, and around it Sn–Sn is 3.75 (×2) and 4.12 Å, against 3.66 Å in the perfect sheet. The two sites are 3.62 Å apart. The sheet bends by 0.2 Å across the cell."}, {"method": "r²SCAN+rVV10, roughly, in the small cell", "above_the_lowest_eV": 0.0, "net_spin_μB": 0, "structure": "One Se lies 0.22 Å outwards and 0.06 Å sideways from a site of S, with 3 Sn at 2.56, 2.66 and 3.01 Å. A site of S is empty, and around it Sn–Sn is 3.75 (×2) and 4.06 Å, against 3.66 Å in the perfect sheet. The two sites are 3.62 Å apart. The sheet bends by 0.2 Å across the cell."}, {"method": "r²SCAN+rVV10, roughly, in the small cell", "above_the_lowest_eV": 0.15, "net_spin_μB": 0, "structure": "One Se lies 0.05 Å outwards and 0.18 Å sideways from a site of S, with 3 Sn at 2.57, 2.66 and 2.94 Å. A site of S is empty, and around it Sn–Sn is 3.58 (×2) and 4.06 Å, against 3.66 Å in the perfect sheet. The two sites are 3.62 Å apart. Of the host's atoms, these have drawn apart: S–Sn from 2.57 to 3.62 Å."}], "run_times": ["r²SCAN+rVV10 single point in our DFT code (36 atoms): 12 s on 4 vCPUs (AMD EPYC).", "r²SCAN+rVV10 rough relaxations of the search, up to eight in turn, in our DFT code, 15 runs (35 atoms): 59 to 841 s each on 4 vCPUs (AMD EPYC 9755).", "relaxations with a learned potential, and not DFT (35 atoms): 11 s on one shared H100.", "r²SCAN+rVV10 single point in our DFT code, 7 runs (107 to 108 atoms): 27 to 174 s each on 16 vCPUs (AMD EPYC, AMD EPYC 9755).", "r²SCAN+rVV10 relaxation in our DFT code, 9 runs (107 atoms): 134 to 357 s each on 16 vCPUs (AMD EPYC 9755).", "HSE06 single point in our DFT code (108 atoms): 14 s on one H100.", "HSE06 relaxation in our DFT code, 15 runs (107 atoms): 14 to 28 s each on one H100.", "HSE06 search for a lower electronic state in our DFT code, 6 runs (107 atoms): 25 to 40 s each on one H100.", "r²SCAN+rVV10 search for a lower electronic state in our DFT code, 6 runs (107 atoms): 189 to 327 s each on 16 vCPUs (AMD EPYC 9755).", "screened hybrid single point in our DFT code (108 atoms): 26 s on one H200.", "screened hybrid single point with a search for a lower electronic state in our DFT code, 5 runs (107 atoms): 36 to 76 s each on one H100.", "rev-vdW-DF2 single point in our DFT code (108 atoms): 23 s on 16 vCPUs (AMD EPYC).", "rev-vdW-DF2 relaxation with a search for a lower electronic state in our DFT code, 5 runs (107 atoms): 122 to 530 s each on 16 vCPUs (AMD EPYC 9755).", "r²SCAN+rVV10 spin–orbit single point in our DFT code (108 atoms): 13 s on one H200.", "r²SCAN+rVV10 spin–orbit single point with a search for a lower electronic state in our DFT code, 5 runs (107 atoms): 12 to 28 s each on one H100."]}